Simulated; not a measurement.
{"formula": "Rb2Ti(IO3)6", "space_group": "R-3", "property": "band gap", "method": {"name": "HSE06, without phonons or spin–orbit coupling, but for the values that name the coupling", "program": "dft", "known_error": "In our tests on 25 oxides of early transition metals to which it gave 2 to 4 eV, HSE06 missed the measured gap, mostly an edge of absorption, by 0.4 eV on average, and was usually too wide."}, "notes": ["HSE06's band edges were sought on its k-mesh, at points where the ground state's bands lie at or near their edges, and where its own levels pointed to a narrower gap. So a place that symmetry doesn't fix is usually taken from those bands, and is only rough.", "The change that spin–orbit coupling makes to the gap is from HSE06 made self-consistent with it.", "Coordinates of k are in the reciprocal axes of the conventional cell."], "structure": {"cell": {"a": 11.476, "c": 11.471}, "sites": [["Rb", "6c", 0, 0, 0.3316], ["Ti", "3a", 0, 0, 0], ["I", "18f", 0.0194, 0.4035, 0.7761], ["O", "18f", 0.0443, 0.5736, 0.3612], ["O", "18f", 0.0569, 0.1542, 0.1037], ["O", "18f", 0.0634, 0.5408, 0.1235]], "relaxed_in": "r²SCAN", "starting_structure": "a measured one from the Crystallography Open Database"}, "values": {"band_gap_eV": 4.0, "gap_type": "indirect", "valence_top_at": "Γ", "conduction_bottom_at": "zone-boundary point k = (0.5, 0.5, 0)", "least_direct_gap_eV": 4.16, "least_direct_gap_at": "near k = (0.33, 0.42, 0.17)", "band_gap_with_spin_orbit_eV": 3.98, "least_direct_gap_with_spin_orbit_eV": 4.14}, "ground_state": {"method": "r²SCAN", "program": "dft", "energy_above_hull_meV_per_atom": 0, "band_gap_eV": 3.02, "band_gap_with_spin_orbit_eV": 3.01, "magnetic_order": "none"}, "run_times": {"this_property": ["HSE06 single point with band energies, 2 runs (27 atoms, 3×3×3 k-mesh): 37 s (bands at 2 k-points) and 41 s (bands at 4 k-points) on 16 vCPUs (AMD EPYC).", "HSE06+SOC single point with band energies (27 atoms, 3×3×3 k-mesh, bands at 2 k-points): 4.0 min on 32 vCPUs (AMD EPYC).", "Together these used 2.5 vCPU-hours."]}}